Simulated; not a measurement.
{"title": "Selective deposition: a molecule's loss from a full layer of aniline on bare Cu(111), by H₂ [hydrogen]", "notation": "A star marks what is bound to the surface. Where an atom or a bond is called the face's, it may be the layer's.", "scope": "Only a few sorts of loss were searched, and “the by-product” is whatever leaves the layer. The co-reactant has to react within the layer. Any that splits elsewhere on the metal and diffuses in is left out. No other isomer of what leaves was searched.", "series": [{"series": "Selective deposition: a molecule's loss from a layer of aniline on each surface, by H₂ [hydrogen]", "what_changes": "the surface"}, {"series": "Selective deposition: a molecule's loss from a layer of each inhibitor on bare Cu(111), by H₂ [hydrogen]", "what_changes": "the inhibitor"}, {"series": "Selective deposition: a molecule's loss from a layer of aniline on bare Cu(111), by each co-reactant", "what_changes": "the co-reactant"}], "method": {"slab": "The slab was cut from the bulk crystal, with 4 atomic layers. The lowest 2 are held at the bulk's places. Its pattern was then repeated in a wider cell. It carries a layer of C₆H₆N from aniline, held by N–Cu bonds (aniline → C₆H₆N* + ½ H₂), with 8 in the cell, or 5.4 per nm². Learned potentials proposed that packing, and it's full by our own criterion. For each sort of loss up to three molecules were tried, from the half that the potential finds better held (or the nearest pairs, for a disulfide), and the easiest is given. A weaker one may go sooner, and the last ones later. For this record DFT relaxed all but the 54 held atoms of the slab's 212 (Cu₁₀₈C₄₈H₄₈N₈), in a periodic cell of 13.08 by 13.08 Å at 120° (1.48 nm²) that is 27.5 Å high.", "dft": "Plane-wave PAW DFT, with a cutoff of 510 eV (around which the plane waves fade out), a 2×2 mesh of k-points shifted from Γ by 0.5 and 0.5 of a step, Gaussian smearing of 0.2 eV and a dipole correction. Each gas is one molecule in a box, at the same cutoff. Structures were converged on r²SCAN+rVV10's own forces, to 0.03 eV/Å unless a doubt says otherwise, by our optimiser, in which a learned potential only chooses the next point. Each energy is then a single point with a search for lower electronic states, magnetic ones included. The values in optB88-vdW, rev-vdW-DF2 and RPBE are such single points on r²SCAN+rVV10's structures, and not those methods' own minima or saddles. RPBE has no dispersion term, so can put a state that dispersion binds, as it does a large adsorbed molecule, far too high.", "search_for_poses": "The bound state is the lowest unreacted one that the searches for reactions met, so only places near the reacting sites were tried.", "search_for_reactions": "The sorts of reaction were chosen by rule, from the molecule's groups and the face's sites. Each was searched with the potential PET-MAD (PET-MAD-S 1.6, learned from r²SCAN without spin), with D3(BJ) added, from many docked starts at a few sites of each kind, by climbing from half-made bonds and by driving them. DFT followed the likeliest paths of the likeliest sorts, going by their tops and by how firmly their products are held. A product is its own path's, and a lower one may lie at another site. A saddle has a negative curvature in DFT, and was followed down on both sides. No barrier was searched for between the gas, the bound state and a path's own start. A lower path, or another reaction altogether, may exist.", "warnings": "The optimiser's points go through the program's interface for dynamics, which can warn of a trajectory's energy whenever the search jumps to an unrelated structure. A real change of electronic state at a given structure shows against its single point, and is then listed as a doubt.", "states": "All of these are r²SCAN+rVV10's, unless a key names another method. An atom's number is its place in the cell, and a bonded neighbour is any atom within about 1.3 times the sum of the covalent radii, which at a saddle can be a mere contact. Energies count from the surface before the step, with any arriving gas far away. An imaginary wavenumber is from DFT's curvature along a direction that the optimiser's model gave, so its size is a lower limit. Where a molecule has no bound empty level, its LUMO is a state of its box. The dipole is the whole cell's, and is positive where its positive end is on top. Lists of vibrations hold the other atoms still, and so can give a smaller imaginary one. Positions are those of the molecule and the atoms that hold it, with the vacuum along +z."}, "known_errors": ["This method's transition states missed our check against measurements: r²SCAN+rVV10 put 18 of 19, mostly of small molecules on silicon and metals, lower against the gas than experiments do, and was off by 0.38 eV on average (76% of their mean size, or 3.7 decades in a rate at 250 °C), and rev-vdW-DF2 by 0.30 eV (59%). A second check judged r²SCAN+rVV10's mean errors by pass marks that we fixed beforehand. Its measurements are mostly of small molecules, and its desorptions mostly of weakly bound ones, near 200 K. The 55 free-energy barriers to desorption from metals were 22% off, mostly too high, which passes, but is no better than guessing one value for all (rev-vdW-DF2 was 30% off, mostly too low, and misses). Without Au and Ag r²SCAN+rVV10's error is 32%, which would miss. The 31 on bare oxides and graphite were 18% off, which passes (rev-vdW-DF2 was 29% off, and misses). The 20 prefactors of desorption were 1.5 decades off, mostly too high, which only just passes, but is no better than guessing one value for all. The 16 free-energy barriers to a first reaction on metals were 26% off, mostly too low, which misses (rev-vdW-DF2 was 26% off, mostly too low, and misses). The 14 free-energy barriers to a layer's decomposition on metals were 51% off, mostly too high, which misses, and is no better than guessing one value for all (rev-vdW-DF2 was 50% off, and misses). The worst was four times too high, in a perfect layer that left its fragments no free site, and 3 more layers gave no value. The 10 chances that a precursor reacts at a collision were 4.2 decades off, too high in 8, which misses, and is no better than guessing one value for all (rev-vdW-DF2 was 4.0 decades off, too high in 8, and misses). About half of those references are our estimates from the dose that saturates a face, whereas the calculation is for its best site. The 12 chances that H₂ or CH₄ reacts at a collision with a metal were 1.6 decades off, too high in 12, which passes (rev-vdW-DF2 was 1.0 decades off, too high in 10, and passes). The 43 full layers' densities were 27% off, which misses. On metals the outcome was right for 42 of 43 molecules that react on heating, and 18 of 27 that leave whole, which misses. Another 5 of its slowest cases hadn't ended. No rate was checked for a precursor of Mo, Ru or Hf, on a native oxide, or for any precursor on a layer.", "Outside the rates, energies are electronic ones, extrapolated to no smearing, with no zero-point, thermal or entropy terms and no spin–orbit coupling. They hold for this slab and coverage, and the slab's size wasn't varied for this case.", "The layer is one small, perfect patch, and its neighbours' rearranging adds noise to every energy. A molecule beside a gap, a step or an earlier loss may go much sooner. One that has made further bonds to the face or to its neighbours, which this layer leaves out, may go much later.", "These are calculated steps on ideal slabs, and no forecast of whether or where a film grows, even where the methods agree. A rule that we built on such steps called 22 of 50 published cases of selective deposition rightly (44%), where always saying “no selectivity” gets 25."], "doubts": ["Some of these results are doubtful; see the notes after them."], "reactions": [{"sort": "the group's replacement by the co-reactant", "equation": "C₆H₆N* + H₂ → aniline + H*", "reacting_bonds": {"where_the_path's_search_began": "at a Cu atom bonded to nine Cu and one N, for the first molecule that was tried", "bonds_to_form": ["H214–N122"], "bonds_to_break": ["H213–H214"], "pairs_that_the_search_drew_together": ["H213–Cu108"], "bonds_free_to_break_or_stay": ["N122–Cu99", "N122–Cu108"]}, "outcome": "One saddle was found on the path. The product has a lower form, which a learned potential found and DFT relaxed, and the way to it wasn't calculated.", "doubts": ["Some of these results are doubtful; see the notes after them."], "values": [{"quantity": "energy of the highest saddle, from the reactants apart", "eV": {"r²SCAN+rVV10": 0.55, "optB88-vdW": 0.62, "rev-vdW-DF2": 0.59, "RPBE": 0.88}, "agreement": "The slab's 3 methods with dispersion agree on the sign, and span 0.07 eV, or 13% of r²SCAN+rVV10's value. RPBE, without dispersion, has the same sign as r²SCAN+rVV10."}, {"quantity": "largest rise to a saddle on the path itself", "definition": "The energy of the saddle less that of the adsorbed complex. The path itself starts 0.48 eV above the latter, and no barrier between those two was calculated.", "eV": {"r²SCAN+rVV10": 0.5, "optB88-vdW": 0.39, "rev-vdW-DF2": 0.39, "RPBE": 0.17}, "agreement": "The slab's 3 methods with dispersion span 0.11 eV, or 22% of r²SCAN+rVV10's value."}, {"quantity": "reaction energy with all the products on the surface, from the reactants apart", "eV": {"r²SCAN+rVV10": -0.51, "optB88-vdW": -0.42, "rev-vdW-DF2": -0.44, "RPBE": -0.38}, "agreement": "The slab's 3 methods with dispersion agree on the sign, and span 0.09 eV, or 18% of r²SCAN+rVV10's value. RPBE, without dispersion, has the same sign as r²SCAN+rVV10."}, {"quantity": "reaction energy with the by-product in the gas, from the reactants apart", "eV": {"r²SCAN+rVV10": 0.43, "optB88-vdW": 0.51, "rev-vdW-DF2": 0.24, "RPBE": -2.15}, "agreement": "The slab's 3 methods with dispersion agree on the sign, and span 0.27 eV, or 63% of r²SCAN+rVV10's value. RPBE, without dispersion, has the opposite sign to r²SCAN+rVV10."}, {"quantity": "the same, with the product in its settled form", "eV": {"r²SCAN+rVV10": 0.11, "optB88-vdW": 0.21, "rev-vdW-DF2": -0.05, "RPBE": -2.49}, "agreement": "The slab's 3 methods with dispersion disagree on the sign, and span 0.26 eV, or 236% of r²SCAN+rVV10's value. RPBE, without dispersion, has the opposite sign to r²SCAN+rVV10."}, {"quantity": "desorption energy of the by-product, which includes the surface's relaxation afterwards, with no barrier searched for"}], "states": [{"state": "the path's start", "is": "a minimum", "energy_eV": 0.53, "lengths_Å": {"H214–N122": 1.97, "H213–H214": 0.8, "H213–Cu108": 1.75, "N122–Cu99": 1.92, "N122–Cu108": 2.91}, "other_bonds_since_the_reactants": "Cu108–H214 formed"}, {"state": "the saddle", "is": "a saddle", "energy_eV": 0.55, "lengths_Å": {"H214–N122": 1.63, "H213–H214": 0.87, "H213–Cu108": 1.67, "N122–Cu99": 1.97, "N122–Cu108": 2.86}, "angles_deg": {"H213–H214–N122": 179, "Cu99–N122–H214": 96, "Cu108–N122–H214": 35}, "imaginary_wavenumber_per_cm": 390, "bonded_neighbours_Å": {"Cu99": "N122 1.97, 9 Cu at 2.48 to 2.64", "Cu108": "H213 1.67, H214 1.79, 9 Cu at 2.46 to 2.58", "N122": "H129 1.02, C123 1.39, Cu99 1.97", "H213": "H214 0.87, Cu108 1.67", "H214": "H213 0.87, Cu108 1.79"}, "bader_charges_e": {"Cu99": 0.2, "Cu108": 0.11, "N122": -1.19, "H213": -0.17, "H214": 0.17}, "work_function_eV": 3.89, "dipole_e_Å": 0.86}, {"state": "the path's end", "is": "a minimum", "energy_eV": -0.51, "lengths_Å": {"H214–N122": 1.03, "H213–H214": 2.0, "H213–Cu108": 1.61, "N122–Cu99": 2.3, "N122–Cu108": 2.9}, "bonded_neighbours_Å": {"Cu99": "N122 2.30, 9 Cu at 2.48 to 2.66", "Cu108": "H213 1.61, 9 Cu at 2.39 to 2.60", "N122": "H129 1.02, H214 1.03, C123 1.43, Cu99 2.30", "H213": "Cu108 1.61, Cu107 1.76, Cu106 1.77", "H214": "N122 1.03"}, "bader_charges_e": {"Cu99": 0.13, "Cu108": 0.08, "N122": -1.12, "H213": -0.3, "H214": 0.38}, "work_function_eV": 3.78, "dipole_e_Å": 0.96, "other_bonds_since_the_reactants": "Cu106–H213 and Cu107–H213 formed"}, {"state": "the surface after the step", "is": "a minimum", "lengths_Å": {"H213–Cu108": 1.6}, "bonded_neighbours_Å": {"Cu99": "9 Cu at 2.43 to 2.53", "Cu108": "H213 1.60, 9 Cu at 2.43 to 2.59", "H213": "Cu108 1.60, Cu106 1.75, Cu107 1.75"}, "bader_charges_e": {"Cu99": -0.03, "Cu108": 0.09, "H213": -0.28}, "work_function_eV": 3.96, "dipole_e_Å": 0.81, "other_bonds_since_the_reactants": "Cu106–H213 and Cu107–H213 formed"}, {"state": "the leaving gas", "is": "a molecule of C₆H₇N", "lengths_Å": {"H214–N122": 1.01}, "bonded_neighbours_Å": {"N122": "H129 1.01, H214 1.01, C123 1.39", "H214": "N122 1.01"}, "bader_charges_e": {"N122": -1.15, "H214": 0.39}, "homo_lumo_gap_eV": {"r²SCAN+rVV10": 4.29}}, {"state": "the settled product", "bonded_neighbours_Å": {"Cu99": "H213 1.72, 9 Cu at 2.48 to 2.55", "Cu108": "H213 1.74, 9 Cu at 2.48 to 2.54", "H213": "Cu99 1.72, Cu89 1.73, Cu108 1.74"}, "bader_charges_e": {"Cu99": 0.08, "Cu108": 0.1, "H213": -0.3}, "work_function_eV": 3.94, "dipole_e_Å": 0.83}], "vibrations_at_its_top": {"method": "r²SCAN+rVV10, harmonic, with imaginary wavenumbers written as negative", "moving_atoms": "C6H8N", "zero_point_energy_less_the_reactants_eV": 0.12, "wavenumbers_per_cm": [3457, 3213, 3186, 3167, 3142, 2999, 2462, 1616, 1598, 1513, 1483, 1397, 1391, 1364, 1261, 1245, 1191, 1168, 1100, 1046, 1010, 1003, 991, 983, 934, 894, 849, 819, 770, 703, 671, 637, 582, 526, 503, 454, 425, 281, 209, 185, 165, 126, 109, 84, -396]}, "positions_Å": {"the saddle": "Cu99 -3.68 6.16 12.30; Cu108 -5.86 7.52 12.11; N122 -4.25 6.37 14.17; C123 -4.63 5.61 15.27; C124 -4.44 6.12 16.57; C125 -4.80 5.37 17.68; C126 -5.37 4.11 17.53; C127 -5.59 3.62 16.25; C128 -5.23 4.35 15.14; H129 -3.76 7.20 14.52; H130 -4.01 7.10 16.69; H131 -4.63 5.79 18.67; H132 -5.65 3.52 18.40; H133 -6.05 2.65 16.12; H134 -5.39 3.93 14.14; H213 -6.34 7.66 13.69; H214 -5.61 7.22 13.85", "the surface after the step": "Cu99 -3.63 6.22 12.07; Cu106 -7.96 8.83 12.35; Cu107 -7.90 6.26 12.10; Cu108 -5.76 7.49 12.09; H213 -7.07 7.49 13.01"}, "notes_on_the_results": {"doubts": ["The path's start lies 0.53 eV above the reactants apart. No path up to it was converged, so a higher saddle may lie there."]}}], "notes_on_the_results": {"doubts": ["The layer is crowded, in that its weakest molecule gains 0.6 eV less than a lone one in r²SCAN+rVV10. Any one molecule's loss can relieve that, so a fast loss may only thin the layer.", "No bound state of the whole molecule was found."]}, "run_times": ["r²SCAN+rVV10 relaxation, with the learned potential PET-MAD choosing the steps, 6 runs (200 to 214 atoms): 222 to 427 s each on 16 vCPUs (AMD EPYC, Intel Xeon).", "r²SCAN+rVV10 single point, with a search for lower electronic states, 9 runs (200 to 214 atoms): 1,044 to 1,884 s each on 16 vCPUs (AMD EPYC, Intel Xeon).", "r²SCAN+rVV10 relaxation of a molecule in the DFT code, with the learned potential PET-MAD choosing the steps, 2 runs (2 to 14 atoms): 15 to 43 s each on 8 vCPUs (AMD EPYC).", "r²SCAN+rVV10 single point of a molecule in the DFT code, with a search for lower electronic states, 2 runs (2 to 14 atoms): 15 to 49 s each on 8 vCPUs (AMD EPYC).", "search for the step's paths with the learned potential PET-MAD and D3(BJ) (214 atoms): 6,111 s on 32 vCPUs (Intel Xeon).", "r²SCAN+rVV10 search for saddles and their ends in the DFT code, with the learned potential PET-MAD choosing the steps (214 atoms): 1,816 s on 16 vCPUs (AMD EPYC).", "anneals by molecular dynamics, and relaxations with a learned potential, and not DFT (200 atoms): 72 s on one shared H100.", "rev-vdW-DF2 single point, with a search for lower electronic states, 2 runs (200 to 212 atoms): 783 to 1,125 s each on 16 vCPUs (AMD EPYC).", "optB88-vdW single point, with a search for lower electronic states, 2 runs (200 to 212 atoms): 801 to 883 s each on 16 vCPUs (AMD EPYC).", "RPBE single point, with a search for lower electronic states, 2 runs (200 to 212 atoms): 683 to 779 s each on 16 vCPUs (AMD EPYC).", "rev-vdW-DF2 single point of a molecule in the DFT code, with a search for lower electronic states, 2 runs (2 to 14 atoms): 9 to 31 s each on 8 vCPUs (AMD EPYC, Intel Xeon).", "optB88-vdW single point of a molecule in the DFT code, with a search for lower electronic states, 2 runs (2 to 14 atoms): 10 to 33 s each on 8 vCPUs (AMD EPYC, Intel Xeon).", "RPBE single point of a molecule in the DFT code, with a search for lower electronic states, 2 runs (2 to 14 atoms): 5 to 17 s each on 8 vCPUs (AMD EPYC, Intel Xeon).", "rev-vdW-DF2 single points on 4 structures in the DFT code, with a search for lower electronic states (214 atoms): 3,473 s on 16 vCPUs (AMD EPYC).", "optB88-vdW single points on 4 structures in the DFT code, with a search for lower electronic states (214 atoms): 3,458 s on 16 vCPUs (AMD EPYC).", "RPBE single points on 4 structures in the DFT code, with a search for lower electronic states (214 atoms): 3,346 s on 16 vCPUs (AMD EPYC).", "r²SCAN+rVV10 force constants by finite differences in the DFT code, 6 runs (200 to 214 atoms): 588 to 5,618 s each on 16 vCPUs (AMD EPYC).", "r²SCAN+rVV10 force constants by finite differences in the DFT code, 2 runs (2 to 14 atoms): 29 to 560 s each on 8 vCPUs (AMD EPYC)."]}